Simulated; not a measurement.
{"formula": "Pt4Zn4Ga3", "space_group": "Immm", "property": "electric field gradients and quadrupole couplings", "method": {"name": "r²SCAN", "program": "dft", "known_error": "These runs use's own PAW data, which differ from the ground state's."}, "notes": ["The gradients are for atoms at rest. Vzz is the tensor's principal value of largest size. A coupling is the size of eQVzz/h, for the isotope's tabulated quadrupole moment Q (Stone, IAEA, INDC(NDS)-0833, 2021). A site's number counts its element's sites in the structure's order.", "Spin–orbit coupling is left out, which can move the gradients at and beside Pt. In our tests it moved some heavy elements' by next to nothing, and Bi's in Bi₂Se₃ by over half."], "caution": "Some of these results are doubtful; see the notes after them.", "values": {"sites": {"Pt1": {"Vzz_1e21_V_per_m2": -5.5, "asymmetry": 0.49, "Vzz_axis": "along a (towards a neighbouring Pt)"}, "Pt2": {"Vzz_1e21_V_per_m2": 14.0, "asymmetry": 0.77, "Vzz_axis": "along b"}, "Zn": {"Vzz_1e21_V_per_m2": -6.19, "asymmetry": 0.31, "isotope": "67Zn", "quadrupole_coupling_size_MHz": 18.3, "highest_NQR_line_MHz": 5.38}, "Ga1": {"Vzz_1e21_V_per_m2": 16.7, "asymmetry": 0.75, "isotope": "69Ga", "quadrupole_coupling_size_MHz": 69.2, "highest_NQR_line_MHz": 37.7}, "Ga2": {"Vzz_1e21_V_per_m2": -4.5, "asymmetry": 0.47, "isotope": "69Ga", "quadrupole_coupling_size_MHz": 18.6, "highest_NQR_line_MHz": 9.63}}}, "structure": {"cell": {"a": 2.798, "b": 7.948, "c": 15.376}, "sites": [["Pt", "4g", 0, 0.2321, 0], ["Pt", "4i", 0, 0, 0.2287], ["Zn", "8l", 0, 0.3142, 0.1659], ["Ga", "2c", 0.5, 0.5, 0], ["Ga", "4j", 0.5, 0, 0.0896]], "relaxed_in": "r²SCAN", "starting_structure": "a calculated one from the Alexandria database"}, "ground_state": {"method": "r²SCAN", "program": "dft", "energy_above_hull_meV_per_atom": 116, "magnetic_order": "none"}, "notes_on_the_results": {"notes": ["At Pt1, a coarser mesh of k-points changes the gradient by 6%.", "At Pt2, a coarser mesh of k-points changes the gradient by 5%.", "By Löwdin's projections in the DFT code, Pt1's d orbitals hold 9.07 electrons, and dxy + dx²−y² − (dxz + dyz)/2 − dz² is +0.11, with z along the axis of Vzz; Pt2's d orbitals hold 9.24 electrons, and dxy + dx²−y² − (dxz + dyz)/2 − dz² is −0.12, with z along the axis of Vzz. These counts move charge from anions to cations, so they compare only between sites with like neighbours, and to about 0.03 electron. A positive imbalance makes Vzz more positive, but uneven p orbitals, which aren't counted, often outweigh it.", "The gradient at Pt1 and Pt2 is what is left of large parts that cancel.", "At Zn, Ga1 and Ga2, a coarser mesh of k-points may change the gradient by up to a quarter, or by 0.04 × 10²¹ V/m² where it is small.", "We haven't compared a gradient at Pt1 and Pt2 with measurement, so the known error doesn't cover it."]}, "run_times": {"this_property": ["r²SCAN single point with electric field gradients (11 atoms, 1,080 k-points): 70 s on 4 vCPUs (Intel Xeon).", "r²SCAN single point with electric field gradients on a coarser k-mesh as a check (11 atoms, 648 k-points): 28 s on 4 vCPUs (Intel Xeon).", "r²SCAN single point (11 atoms, 648 k-points): 11 s on 16 vCPUs (AMD EPYC).", "Together these used 9.5 vCPU-minutes."]}}